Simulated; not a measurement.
{"formula": "Ti2Ge", "space_group": "I4/mcm", "property": "relaxed structure and formation energy", "method": {"name": "r²SCAN", "program": "dft", "known_error": "On alloys and other crystals with few anions or none in our tests, it missed measured formation enthalpies by 0.05 eV per atom and volumes by 1.5% on average. Its competing phases and elements may have used any of our builds. Put on one zero, their energies agreed within 0.13 meV per atom in nine of ten, but about one magnetic run in fifty ended in another state."}, "notes": ["A learned potential took the relaxation's first steps, and DFT finished it. No distortion of lower symmetry was looked for, except any that an order of spins or orbitals brings, so the crystal may be unstable against one.", "The hull is built from a list of measured and predicted phases of these elements, in the same method. Most of those were relaxed by a learned potential and then loosely by DFT, which in a few left the potential's cell as it was.", "In our tests the cohesive energies of 22 transition metals missed by 0.4 eV per atom on average, and a compound carries its elements' errors in proportion.", "The states at the Fermi level are averaged over about 0.1 eV.", "The formation energy is relative to ω-Ti (lower in r²SCAN than its usual form) and diamond Ge."], "structure": {"cell": {"a": 6.184, "c": 5.064}, "sites": [["Ti", "8h", 0.1517, 0.6517, 0], ["Ge", "4a", 0, 0, 0.25]], "relaxed_in": "r²SCAN", "before_relaxation": {"source": "a calculated one from the Alexandria database", "space_group": "I4/mcm", "cell": {"a": 6.2, "c": 5.103}, "sites": [["Ti", "8h", 0.1514, 0.6514, 0], ["Ge", "4a", 0, 0, 0.25]]}}, "values": {"formation_energy_eV_per_atom": -0.611, "energy_above_hull_meV_per_atom": 60, "cohesive_energy_eV_per_atom": 5.03, "band_gap_eV": 0.0, "states_at_fermi_level_per_eV_per_atom": 0.43, "unenhanced_sommerfeld_coefficient_mJ_per_K2_per_mol_of_atoms": 1.02, "density_g_per_cm3": 5.77, "volume_Å3_per_atom": 16.14, "magnetic_order": "none", "dimensions_of_bonding": 3, "is_polar": false, "nearest_neighbours_Å": {"Ge–Ge": 2.53, "Ti–Ti": 2.65}, "neighbours": {"Ti": "11 Ti (1 at 2.65 and 10 at 3.06 to 3.32 Å) and 4 Ge at 2.67 Å", "Ge": "2 Ge at 2.53 Å and 8 Ti at 2.67 Å"}, "lowest_mixture_of_other_formulas": [{"formula": "Ti5Ge3", "space_group": "P6_3/mcm", "share_of_atoms": 0.889, "formation_energy_eV_per_atom": -0.75, "structure_is_from": "the Materials Project"}, {"formula": "Ti", "share_of_atoms": 0.111}], "energy_above_that_mixture_meV_per_atom": 55}, "notes_on_the_results": {"notes": ["The crystal lies 60 meV per atom above another structure of this formula, one from Alexandria in space group P-62m. That structure has a formation energy of −0.670 eV per atom and 16.2 Å³ per atom, and is listed with 9 atoms in its primitive cell. On its own mesh of k-points, that structure's gap is zero in r²SCAN.", "The relaxed crystal is itself among the listed phases, one built by analogy with a form of Hf₂Ge.", "No lower state came from starting with parallel spins."]}, "run_times": {"relaxation_and_ground_state": ["The learned potential PET-MAD, first guess at the structure, which DFT may not use (6 atoms): 12 s on 4 vCPUs (AMD EPYC).", "r²SCAN single point, 5 runs (6 atoms): from 5 s (7×7×7 k-mesh, light settings) to 8 s (10×10×10 k-mesh) on 4 vCPUs (AMD EPYC), summing to 32 s.", "r²SCAN relaxation (6 atoms, 360 k-points, 6 steps): 8 s on 4 vCPUs (AMD EPYC).", "r²SCAN single point with band energies (6 atoms, 8×8×8 k-mesh, bands at 216 k-points): 9 s on 4 vCPUs (AMD EPYC).", "Together these used 4.1 vCPU-minutes."]}}